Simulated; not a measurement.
{"formula": "La4SnTe2Se", "space_group": "P2/m", "property": "relaxed structure and formation energy", "method": {"name": "r²SCAN+rVV10", "program": "dft"}, "notes": ["A learned potential took the relaxation's first steps, and DFT finished it. No distortion of lower symmetry was looked for, except any that an order of spins or orbitals brings, so the crystal may be unstable against one.", "The values with spin–orbit coupling rest on a further run, with no atom moved. All the others leave it out.", "The hull is built from a list of measured and predicted phases of these elements, in the same method. Most of those were relaxed by a learned potential and then loosely by DFT, which in a few left the potential's cell as it was.", "The states at the Fermi level are averaged over about 0.1 eV.", "A label such as La1 counts that element's sites, in the structure's order.", "Our list of phases has no other structure of this formula, so none was compared."], "values": {"formation_energy_eV_per_atom": -1.755, "energy_above_hull_meV_per_atom": 18, "cohesive_energy_eV_per_atom": 5.27, "band_gap_eV": 0.0, "states_at_fermi_level_per_eV_per_atom": 0.45, "unenhanced_sommerfeld_coefficient_mJ_per_K2_per_mol_of_atoms": 1.06, "density_g_per_cm3": 6.36, "volume_Å3_per_atom": 32.93, "magnetic_order": "none", "formation_energy_with_spin_orbit_eV_per_atom": -1.754, "band_gap_with_spin_orbit_eV": 0.0, "states_at_fermi_level_with_spin_orbit_per_eV_per_atom": 0.45, "dimensions_of_bonding": 3, "is_polar": false, "nearest_neighbours_Å": {"La–Se": 3.12, "La–Sn": 3.15, "La–Te": 3.25}, "neighbours": {"La1": "2 Se at 3.12 Å, 1 Sn at 3.15 Å and 3 Te (1 at 3.26 and 2 at 3.30 Å)", "La2": "1 Se at 3.12 Å, 2 Sn at 3.16 Å and 3 Te (2 at 3.25 and 1 at 3.29 Å) [LaSeTe₃, with angles of 87, 88, 91 and 178°]", "Sn": "6 La (2 at 3.15 and 4 at 3.16 Å) [octahedron]", "Te1": "6 La (2 at 3.29 and 4 at 3.30 Å)", "Te2": "6 La (4 at 3.25 and 2 at 3.26 Å)", "Se": "6 La at 3.12 Å"}, "lowest_mixture_of_other_formulas": [{"formula": "La3SnTe2", "space_group": "C2/c", "share_of_atoms": 0.75, "formation_energy_eV_per_atom": -1.605, "structure_is_from": "Alexandria"}, {"formula": "LaSe", "space_group": "Fm-3m", "share_of_atoms": 0.25, "formation_energy_eV_per_atom": -2.274, "structure_is_from": "the Materials Project"}], "energy_above_that_mixture_meV_per_atom": 18}, "structure": {"cell": {"a": 7.784, "b": 4.53, "c": 7.92, "beta": 109.4}, "sites": [["La", "2m", 0.2592, 0, 0.7679], ["La", "2n", 0.2494, 0.5, 0.2369], ["Sn", "1a", 0, 0, 0], ["Te", "1f", 0, 0.5, 0.5], ["Te", "1g", 0.5, 0, 0.5], ["Se", "1e", 0.5, 0.5, 0]], "relaxed_in": "r²SCAN+rVV10", "before_relaxation": {"source": "a calculated one from the Alexandria database", "space_group": "P2/m", "cell": {"a": 7.815, "b": 4.548, "c": 7.924, "beta": 109.51}, "sites": [["La", "2m", 0.2597, 0, 0.7669], ["La", "2n", 0.2506, 0.5, 0.2383], ["Sn", "1a", 0, 0, 0], ["Te", "1f", 0, 0.5, 0.5], ["Te", "1g", 0.5, 0, 0.5], ["Se", "1e", 0.5, 0.5, 0]]}}, "notes_on_the_results": {"notes": ["Through its 3 Te and 2 Se, La1 shares edges with 8 La, and corners with 9 La (La–Se/Te–La 87 to 180°). Through its 3 Te and 1 Se, La2 shares edges with 5 La, and corners with 10 La (La–Se/Te–La 87 to 180°). That count leaves out Sn.", "The formation energy is relative to double hcp La, grey Sn, trigonal Te and trigonal Se.", "No lower state came from starting with parallel spins."], "on_the_method": {"known_error": "On compounds with a large volume per atom in our tests, it missed measured formation enthalpies by 0.06 eV per atom and volumes by 1.7% on average. Its competing phases and elements may have used any of our builds. Put on one zero, their energies agreed within 0.13 meV per atom in nine of ten, but about one magnetic run in fifty ended in another state."}}, "run_times": {"relaxation_and_ground_state": ["The learned potential PET-MAD, first guess at the structure, which DFT may not use (8 atoms): 15 s on 4 vCPUs (AMD EPYC).", "r²SCAN+rVV10 single point, 2 runs (8 atoms): 12 s (120 k-points, light settings) and 19 s (32 k-points, spin-polarised) on 4 vCPUs (AMD EPYC).", "r²SCAN+rVV10 single point, 3 runs (8 atoms): from 9 s (120 k-points, spin-polarised, light settings) to 12 s (336 k-points) on 16 vCPUs (AMD EPYC), summing to 30 s.", "r²SCAN+rVV10 relaxation (8 atoms, 128 k-points, 4 steps): 13 s on 16 vCPUs (AMD EPYC).", "r²SCAN+rVV10 single point with band energies (8 atoms, 168 k-points, bands at 270 k-points): 14 s on 16 vCPUs (AMD EPYC).", "r²SCAN+rVV10 single point with density of states (8 atoms, 80 k-points, 640-point k-mesh for the density of states): 12 s on 16 vCPUs (AMD EPYC).", "r²SCAN+rVV10+SOC single point with density of states (8 atoms, 80 k-points, 640-point k-mesh for the density of states): 53 s on 16 vCPUs (AMD EPYC).", "Together these used 36 vCPU-minutes."]}}